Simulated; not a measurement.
{"formula": "YHfF7", "space_group": "P2_1", "property": "spontaneous polarisation and its reversal", "method": {"name": "r²SCAN, by the Berry phase along a path from a relaxed non-polar structure, at 0 K", "program": "The DFT code, with our own scripts for that structure, the path, the branch and the barrier", "known_error": "In our tests on 22 ferroelectric phases, the polarisation at 0 K was typically 28% from the one measured at finite temperature and usually too high, by half or more in all five with barriers under 5 meV per atom. At worst it was 6.6 times the measured one in SrBi₂Ta₂O₉ and 3.5 times in Sn₂P₂S₆, or 1.9 and 2.3 times other published values, which we took up only after seeing those misses. No measurement tests the barrier or the field."}, "notes": ["The reference was relaxed with its symmetry held, and is given with its own axes, origin and order of sites.", "The reference is the top of the path. Another route could be easier.", "Of six far references that were found, DFT was given only the one that a learned potential, PET-OMat, chose after relaxing each itself. No value here is the potential's.", "References were sought only in the crystal's primitive cell. An antipolar order that needs a larger cell wasn't tried, and could lie far lower, even below the crystal.", "The values leave out spin–orbit coupling.", "The remaining notes are on the crystal's structure and ground state.", "The gap of a halide in r²SCAN is typically 25 to 35% too narrow, by our tests."], "caution": "Some of these results are doubtful; see the notes after them.", "structure": {"cell": {"a": 6.021, "b": 5.748, "c": 8.196, "beta": 103.04}, "sites": [["Y", "2a", 0.153, 0, 0.1872], ["Hf", "2a", 0.3154, 0.9922, 0.7256], ["F", "2a", 0.04, 0.2955, 0.0186], ["F", "2a", 0.0686, 0.2299, 0.7086], ["F", "2a", 0.0999, 0.7222, 0.7089], ["F", "2a", 0.2662, -0.0019, 0.4767], ["F", "2a", 0.3629, 0.9898, 0.9748], ["F", "2a", 0.4395, 0.2535, 0.2655], ["F", "2a", 0.4337, 0.729, 0.2546]], "relaxed_in": "r²SCAN", "starting_structure": "a calculated one from the Materials Project"}, "values": {"spontaneous_polarisation_μC_per_cm2": 0, "switching_barrier_upper_bound_meV_per_atom": 0.3, "polar_well_depth_upper_bound_meV_per_atom": 0.3, "ideal_switching_field_upper_bound_MV_per_cm": null, "reference_band_gap_eV": 7.49, "reference_energy_above_the_crystal_meV_per_atom": 0.3, "reference_structure": {"space_group": "P2_1/m", "cell": {"a": 5.992, "b": 5.804, "c": 8.21, "beta": 103.26}, "sites": [["Y", "2e", 0.1525, 0.25, 0.1896], ["Hf", "2e", 0.3167, 0.25, 0.7263], ["F", "2a", 0, 0, 0], ["F", "2e", 0.2731, 0.25, 0.4775], ["F", "2e", 0.365, 0.25, 0.9747], ["F", "4f", 0.0853, 0.5039, 0.7048], ["F", "4f", 0.4329, 0.5146, 0.2576]]}}, "ground_state": {"method": "r²SCAN", "program": "dft", "energy_above_hull_meV_per_atom": 14, "magnetic_order": "none"}, "notes_on_the_results": {"notes": ["The polarisation is under 0.3 μC/cm², which the calculation doesn't resolve, and is given as 0. The polarisation is the change from the reference, a non-polar structure halfway to the reversed crystal, on the one branch that the Berry phase follows over 6 points of a path from there to the crystal, which are interpolated and not relaxed. It is the charge that this route carries, and one that moves other atoms, or turns whole molecules, can give another size or the opposite sign.", "So low a barrier is near the least that the calculation resolves, and heat or zero-point motion may leave the real crystal non-polar.", "No switching field is given, since the polarisation is under 1 μC/cm².", "The path has a gap at every point that was calculated.", "The search went on to far references, which take a large shear, or a shift of over 1.2 Å for some atom or 0.56 Å as a root mean square. Their paths' values are printed only for comparison, since a real crystal may well not switch by so long a route.", "A far one, in space group Cmcm, lies 18.6 meV per atom above the crystal. Its unrelaxed path's barrier is 18.6 meV per atom, and it carries 0.1 μC/cm²."]}, "run_times": {"this_property": ["r²SCAN relaxation (18 atoms, 36 k-points, 6 steps): 10 s on 16 vCPUs (AMD EPYC).", "r²SCAN relaxation, 2 runs (18 atoms, 36 k-points): 27 s (7 steps) and 29 s (6 steps) on 4 vCPUs (AMD EPYC).", "r²SCAN single point (18 atoms, 150 k-points): 10 s on 16 vCPUs (AMD EPYC).", "r²SCAN single point (18 atoms, 144 k-points): 26 s on 4 vCPUs (AMD EPYC).", "r²SCAN single point with band energies, 2 runs (18 atoms, 36 k-points): 8 s (bands at 63 k-points) and 13 s (bands at 100 k-points) on 16 vCPUs (AMD EPYC).", "r²SCAN single point with band energies, 2 runs (18 atoms, 36 k-points): 11 s (bands at 4 k-points) and 17 s (bands at 22 k-points) on 4 vCPUs (AMD EPYC).", "r²SCAN single point with Berry-phase polarisation, 16 runs (18 atoms): from 18 s to 31 s (both of those: 80 k-points) on 4 vCPUs (AMD EPYC), summing to 7.2 min.", "The learned potential PET-OMat, screening of polarisation-switching paths (18 atoms, 6 paths): 24 s on 4 vCPUs (Intel Xeon).", "Together these used 49 vCPU-minutes."]}}